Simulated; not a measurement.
{"series": "XPS lines: interstitial H in a stack of amorphous HfO₂ on amorphous InGaZnO₄, by its depth at interface 1, amorphous InGaZnO₄ under amorphous HfO₂", "what_changes": "its depth. The atom with the hole differs too, as each member says", "about": "These values are gathered from the members' own records, and the series may have further members that aren't given here. A pair of members is compared in the methods that have both. The methods disagree on it if two put it in opposite orders, each by more than any stated margin, and it's otherwise too close to tell if one is within that margin. Signs are counted likewise. A percentage is null where the mean size is within the margin. Agreement between methods doesn't show that they're right.", "quantities": [{"quantity": "the change that the defect makes in an atom's O 1s binding energy, in eV, with the defect in charge +1", "methods_and_checks": ["XPS binding energies by ΔSCF in VASP 6.6.1, with plane waves to 420 eV and PAW potentials, in the screened hybrid HSE06, the meta-GGA r²SCAN and the GGA PBEsol, each self-consistent. A binding energy is the total energy with one core electron taken from one atom, less the ground state's, with the atoms held. The valence electrons relax about the hole. The hole is spherical and has no spin, and the other core electrons are frozen, so there are no multiplets, spin–orbit splittings, satellites or widths. The structures were relaxed beforehand in our DFT code's HSE06. The runs have the one k-point (¼, ¼, ¼). The electron leaves the cell, and the hole's periodic images are removed by this study's own solution of Komsa and Pasquarello's model, with the layers' calculated optical permittivities. That leaves a lone hole at its nearest interface, with the thick layer on each side going on for ever, and with any layer of under 8.5 Å between them as it is. No layer has free carriers. The defect has the lowest form that a search found near its site, from starts that were built by rule or proposed by learned potentials. It's named as it was built, and its bonds show what it became. Only a few of the added and near atoms have a hole. Most near ones were picked for a bond to an added atom or for the largest change of their potential in our DFT code, so they aren't typical. Each charge has the spin that a search for lower electronic states found in our DFT code, and keeps it with the hole. Of the charges that stayed at the defect, those given are up to three that HSE06 has lowest as the Fermi level crosses the upper half of the gap of amorphous InGaZnO₄, with the one at its top, and the neutral one of a bare O vacancy. None under −4 was tried, and those over +4 only for some impurities and added protons. The defect's own images are removed by that model too, with static permittivities, and its cell is lined up with the clean stack at the far atoms. Each binding energy is calculated as a difference from the same line in a gas, and put on an absolute scale by the measured O 1s at 539.9 eV in H₂O (as given in Huang, J. Chem. Theory Comput., 20, 7990, 2024). A shift uses no measured value. The valence edge of amorphous InGaZnO₄ is its bulk's, at the layer's middle in the clean stack, in each functional's own bands, and a crystal's includes spin–orbit coupling. Its distance from this cell's last filled level is our DFT code's, with r²SCAN's for PBEsol. A measurement from the Fermi level is higher by that level's height over the edge. Against measurements, this study's HSE06 values (r²SCAN's at metals) were off on average by 0.32 eV (28.4%) in 55 shifts of atoms at interfaces or defects (with the right sign in 50 of the 51 of 0.3 eV or more), 0.33 eV (12.1%) in 16 shifts between layers (with the right sign in 16 of the 16 of 0.3 eV or more) and 0.42 eV (42% of a typical shift of 1 eV) in 38 lines counted from another element's or from a metal's Fermi level. Our marks are 25% with nine right signs in ten for each of the first two groups, and 0.5 eV for the third. By those, the first misses. Without GeO₂'s values, whose miss led us to change Ge's PAW file, the first group was 0.29 eV (26.6%) off, and the first misses. 49 more measured values have no calculated one. A measured peak's assignment to a bonding is itself often inferred, and some were measured on another shell, as Ga's and Ge's 3d. Of the shifts in the first two groups, O's 12 were 0.50 eV (32.1%) off. As a test of the frozen core, HSE06's shifts between gas molecules were set against all-electron ΔSCF in PySCF: O 1s was, on average over 15 shifts, 0.02 eV (1%) off. Each value is one atom's, in one small model, and atoms of one bonding differ by a few tenths of an eV in a glass. The core is frozen but for the hole."], "members": [{"member": "interstitial H, 1.3 Å into the amorphous InGaZnO₄ from interface 1: O76, bonded to the added H, with bonds to two Zn, one Ga and one H", "note": "With the defect in charge +1, 7 bonds beyond the defect's own atoms have formed or broken, so the changes include a rearrangement of the stack.", "HSE06": 2.3, "r²SCAN": 2.23, "PBEsol": 2.02}, {"member": "interstitial H, 1.0 Å into the amorphous InGaZnO₄ from interface 1: O76, bonded to the added H, with bonds to two Zn, one Ga and one H"}, {"member": "interstitial H, 5.8 Å into the amorphous InGaZnO₄ from interface 2: O69, bonded to the added H, with bonds to two In and one H", "note": "With the defect in charge +1, 4 bonds beyond the defect's own atoms have formed or broken, so the changes include a rearrangement of the stack."}]}]}